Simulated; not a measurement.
{"formula": "BaAuSn", "space_group": "P-6m2", "property": "relaxed structure and formation energy", "method": {"name": "r²SCAN", "program": "dft", "known_error": "On alloys and other crystals with few anions or none in our tests, it missed measured formation enthalpies by 0.05 eV per atom and volumes by 1.5% on average. Its competing phases and elements may have used any of our builds. Put on one zero, their energies agreed within 0.13 meV per atom in nine of ten, but about one magnetic run in fifty ended in another state."}, "notes": ["A learned potential took the relaxation's first steps, and DFT finished it. No distortion of lower symmetry was looked for, except any that an order of spins or orbitals brings, so the crystal may be unstable against one.", "The values with spin–orbit coupling rest on a further run, with no atom moved. All the others leave it out.", "The hull is built from a list of measured and predicted phases of these elements, in the same method. Most of those were relaxed by a learned potential and then loosely by DFT, which in a few left the potential's cell as it was.", "In our tests the cohesive energies of 22 transition metals missed by 0.4 eV per atom on average, and a compound carries its elements' errors in proportion.", "The states at the Fermi level are averaged over about 0.1 eV.", "The formation energy is relative to bcc Ba, fcc Au and grey Sn.", "r²SCAN puts grey tin, the reference for Sn, about 0.1 eV per atom too far below white tin, the metal (against the real difference in Mehl et al., arXiv:2010.07168). So a metal's formation energy can be about 0.1 eV too high for each Sn atom, as our fit to measured intermetallics also finds, with a wide scatter. That changes its energy above the hull only where elemental Sn is a competing phase."], "values": {"formation_energy_eV_per_atom": -0.78, "energy_above_hull_meV_per_atom": 28, "cohesive_energy_eV_per_atom": 3.69, "band_gap_eV": 0.0, "states_at_fermi_level_per_eV_per_atom": 0.56, "unenhanced_sommerfeld_coefficient_mJ_per_K2_per_mol_of_atoms": 1.32, "density_g_per_cm3": 8.01, "volume_Å3_per_atom": 31.29, "magnetic_order": "none", "formation_energy_with_spin_orbit_eV_per_atom": -0.786, "band_gap_with_spin_orbit_eV": 0.0, "states_at_fermi_level_with_spin_orbit_per_eV_per_atom": 0.55, "dimensions_of_bonding": 3, "is_polar": false, "nearest_neighbours_Å": {"Au–Sn": 2.8, "Ba–Au": 3.63}, "neighbours": {"Ba": "6 Au at 3.63 Å and 6 Sn at 3.63 Å", "Au": "3 Sn at 2.80 Å and 6 Ba at 3.63 Å", "Sn": "3 Au at 2.80 Å and 6 Ba at 3.63 Å"}, "lowest_mixture_of_other_formulas": [{"formula": "Ba3Au2Sn4", "space_group": "C2/m", "share_of_atoms": 0.75, "formation_energy_eV_per_atom": -0.773, "structure_is_from": "Alexandria"}, {"formula": "BaAu2", "space_group": "P6/mmm", "share_of_atoms": 0.25, "formation_energy_eV_per_atom": -0.816, "structure_is_from": "the Materials Project"}], "energy_above_that_mixture_meV_per_atom": 4}, "structure": {"cell": {"a": 4.843, "c": 4.621}, "sites": [["Ba", "1a", 0, 0, 0], ["Au", "1d", "1/3", "2/3", 0.5], ["Sn", "1f", "2/3", "1/3", 0.5]], "relaxed_in": "r²SCAN", "before_relaxation": {"source": "a calculated one from the Open Quantum Materials Database", "space_group": "P-6m2", "cell": {"a": 4.888, "c": 4.607}, "sites": [["Ba", "1a", 0, 0, 0], ["Au", "1d", "1/3", "2/3", 0.5], ["Sn", "1f", "2/3", "1/3", 0.5]]}}, "notes_on_the_results": {"notes": ["The crystal lies 28 meV per atom above another structure of this formula, one from OQMD in space group Imm2. That structure has a formation energy of −0.807 eV per atom and 29.3 Å³ per atom, and is listed with 6 atoms in its primitive cell. On its own mesh of k-points, that structure's gap is zero in r²SCAN.", "The relaxed crystal is itself among the listed phases, one built by analogy with a form of BaAuSi.", "No lower state came from starting with parallel or opposed spins. The first, coarse run had moments, which died in the relaxation."]}, "run_times": {"relaxation_and_ground_state": ["r²SCAN single point, 8 runs: from 6 s (3 atoms, 5×5×5 k-mesh, spin-polarised) to 36 s (6 atoms, 256 k-points, spin-polarised, light settings) on 4 vCPUs (AMD EPYC), summing to 2.0 min.", "r²SCAN relaxation, 2 runs (3 atoms, 8×8×8 k-mesh, spin-polarised): 31 s (5 steps) and 39 s (7 steps) on 4 vCPUs (AMD EPYC).", "r²SCAN relaxation (3 atoms, 14×14×14 k-mesh, 6 steps): 13 s on 16 vCPUs (AMD EPYC).", "r²SCAN single point with band energies (3 atoms, 576 k-points, bands at 200 k-points): 9 s on 4 vCPUs (AMD EPYC).", "r²SCAN single point with density of states (3 atoms, 1,872 k-points): 19 s on 4 vCPUs (AMD EPYC).", "r²SCAN+SOC single point with density of states (3 atoms, 1,872 k-points): 15 s on 16 vCPUs (AMD EPYC).", "Together these used 22 vCPU-minutes."]}}